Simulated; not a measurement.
{"formula": "RbUOCl4", "space_group": "C2/m", "property": "orbital make-up of the electronic states", "method": {"name": "r²SCAN+rVV10, with Löwdin's projections of the states", "program": "our DFT code", "known_error": "In our tests on 61 crystals, our DFT code and VASP agreed within 0.05 eV on a centre and 1 point on a share nine times in ten, but another choice of orbitals often changes a share by 10 to 60% of itself, and typically moves a centre by 0.1 eV, or by 0.3 for an early metal's d and 0.7 for a metal's p."}, "notes": ["Our DFT code projects the states on free atoms' orbitals, made orthogonal by Löwdin's method, and our own script averages over energy, so counts and shares are approximate.", "A shell's centre is the mean energy of the middle 80% of its filled states, over all its element's atoms, and its marks are the means around their 10% and 90% points. Its count includes its share of the bonds, so a formally empty shell has one too.", "What a shell has below the lowest energy that is counted, as in the 2s bands of N, O and F, is left out, so its count can be short.", "Energies are from the valence-band top, and states are counted down to −12 eV, or −17 for Rb 4p. A shell may have gaps between its marks, so its centre is a mean and needn't be a level. Weight in a distant band can pull a mark far out, and the centre too.", "In reality the 5f states of U are much changed by spin–orbit coupling and by correlation, which are left out, so their figures are only a rough guide.", "The shares of the highest filled and the lowest empty state are means over any states that are degenerate with them. Those within 0.3 eV can differ, since a flatter band nearby can outweigh that state.", "The rest of the states lies in shells that aren't named, such as most elements' outer s, or in no orbital, as between the atoms. Most metals' empty p shells aren't projected on, so their neighbours' counts and shares take in part of that weight.", "The d shell of U is wide enough to take in part of the neighbours' states, so its weight in the filled states can be too high.", "These states are calculated without spin–orbit coupling, which would split Rb 4p.", "The remaining notes are on the crystal's structure and ground state.", "A partly filled 5f shell has several states in r²SCAN, and a calculation can end in one that is up to 0.1 eV per atom above the lowest, with another gap and another ranking of the magnetic orders.", "The ground state's moments on uranium are the spins alone, without the orbital moments that spin–orbit coupling brings. The real moments on uranium, and their order, may be quite different, or they may vanish.", "r²SCAN puts the filled 5f levels of uranium too high and the empty ones too low, so the real gap may be much wider than r²SCAN's, as it was by 1.5 to 2 eV in our tests of three dioxides.", "With spin–orbit coupling a gap in r²SCAN+rVV10 is usually too narrow, so it needn't be nearer the real one than the gap without.", "r²SCAN+rVV10 can choose the wrong magnetic order, or give one to a crystal that really has none."], "caution": "The crystal's structure or ground state is in some doubt; see the notes after the results.", "structure": {"cell": {"a": 12.193, "b": 4.123, "c": 7.844, "beta": 109.39}, "sites": [["Rb", "2a", 0, 0, 0], ["U", "2d", 0, 0.5, 0.5], ["O", "2c", 0, 0, 0.5], ["Cl", "4i", 0.3454, 0, 0.1812], ["Cl", "4i", 0.3519, 0, 0.6691]], "relaxed_in": "r²SCAN+rVV10", "starting_structure": "a guess, made by putting other elements into another crystal's structure, and relaxing or resizing it with learned potentials"}, "values": {"filled_shells": {"Rb 4p": {"electrons_per_atom": 6.0, "centre_eV": -9.59, "lower_mark_eV": -9.7, "upper_mark_eV": -9.5}, "U 6d": {"electrons_per_atom": 1.7, "centre_eV": -3.63, "lower_mark_eV": -4.7, "upper_mark_eV": -2.3}, "U 5f": {"electrons_per_atom": 2.6, "centre_eV": -1.59, "lower_mark_eV": -3.6, "upper_mark_eV": 0.0}, "O 2p": {"electrons_per_atom": 4.4, "centre_eV": -3.66, "lower_mark_eV": -4.9, "upper_mark_eV": -2.1}, "Cl 3p": {"electrons_per_atom": 5.3, "centre_eV": -2.27, "lower_mark_eV": -3.5, "upper_mark_eV": -1.5}}, "shares_within_0.3_eV_of_the_valence_band_top_percent": {"U 5f": 99}, "shares_within_0.3_eV_of_the_conduction_band_bottom_percent": {"U 5f": 87, "Cl 3p": 11, "the rest": 1}, "shares_of_the_highest_filled_state_percent": {"U 5f": 99, "Cl 3p": 1}, "shares_of_the_lowest_empty_state_percent": {"U 5f": 84, "Cl 3p": 14, "the rest": 2}}, "ground_state": {"method": "r²SCAN+rVV10", "program": "our DFT code", "energy_above_hull_meV_per_atom": 0, "magnetic_order": "antiferromagnetic"}, "notes_on_the_results": {"notes": ["The highest energy at which Rb 4p holds most of the states is −9.48 eV, and the next band begins 3.55 eV above that.", "The remaining notes are on the crystal's structure and ground state.", "The crystal's strongest bonds, judged by their lengths, formed layers before its relaxation, and now form a three-dimensional network."]}, "run_times": {"this_property": ["Our DFT code, r²SCAN+rVV10 single point with density of states (14 atoms, 80 k-points, 640-point k-mesh for the density of states, spin-polarised): 2.5 min on 16 vCPUs (Intel Xeon)."]}}